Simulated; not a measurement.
{"formula": "BaRe2O8·H2O", "space_group": "P-1", "property": "relaxed structure and formation energy", "method": {"name": "r²SCAN", "program": "our DFT code", "known_error": "On oxides and halides in our tests, it missed measured formation enthalpies by 0.07 eV per atom and volumes by 1% on average. Its competing phases and elements may have used any of our builds. Put on one zero, their energies agreed within 0.13 meV per atom in nine of ten, but about one magnetic run in fifty ended in another state."}, "notes": ["The values with spin–orbit coupling rest on a further run, with no atom moved. All the others leave it out. In our tests on six compounds, our DFT code and VASP differed by 0.01 eV per atom on average in the coupling's effect on the formation energy.", "The hull is built from a list of measured and predicted phases of these elements, in the same method. Most of those were relaxed by a learned potential and then loosely by DFT, which in a few left the potential's cell as it was.", "In our tests the cohesive energies of 22 transition metals missed by 0.4 eV per atom on average, and a compound carries its elements' errors in proportion.", "A label such as Ba1 counts that element's sites, in the structure's order.", "The formation energy is relative to bcc Ba, hcp Re, O₂ molecules and H₂ molecules.", "Our list of phases has no other structure of this formula, so none was compared.", "The gap in r²SCAN is typically 20 to 30% too narrow, by our tests."], "structure": {"cell": {"a": 7.324, "b": 7.461, "c": 15.476, "alpha": 90.22, "beta": 95.51, "gamma": 91.1}, "sites": [["Ba", "2i", 0.2234, 0.3026, 0.3633], ["Ba", "2i", 0.2273, 0.6716, 0.8625], ["Re", "2i", 0.2322, 0.7925, 0.4945], ["Re", "2i", 0.2372, 0.1924, 0.9863], ["Re", "2i", 0.273, 0.6329, 0.1457], ["Re", "2i", 0.3179, 0.3465, 0.6499], ["O", "2i", 0.0116, 0.915, 0.7549], ["O", "2i", 0.0795, 0.861, 0.5659], ["O", "2i", 0.0802, 0.162, 0.0617], ["O", "2i", 0.1255, 0.6296, 0.4269], ["O", "2i", 0.1413, 0.3212, 0.9014], ["O", "2i", 0.1518, 0.4743, 0.201], ["O", "2i", 0.1973, 0.5161, 0.6948], ["O", "2i", 0.2059, 0.6144, 0.0364], ["O", "2i", 0.248, 0.3231, 0.5413], ["O", "2i", 0.2392, 0.8498, 0.1803], ["O", "2i", 0.2796, 0.1427, 0.6994], ["O", "2i", 0.2986, -0.0107, 0.9453], ["O", "2i", 0.3013, 0.9706, 0.4335], ["O", "2i", 0.42, 0.7036, 0.5547], ["O", "2i", 0.4309, 0.2966, 0.0373], ["O", "2i", 0.4492, 0.6058, 0.3396], ["O", "2i", 0.4954, 0.4085, 0.8389], ["O", "2i", 0.4842, 0.1434, 0.2437], ["H", "2i", 0.0589, 0.0067, 0.2108], ["H", "2i", 0.0909, 0.9967, 0.7255], ["H", "2i", 0.4043, 0.0629, 0.207], ["H", "2i", 0.4375, 0.9409, 0.723]], "relaxed_in": "r²SCAN", "before_relaxation": {"source": "a measured one from the Crystallography Open Database", "space_group": "P-1", "cell": {"a": 7.288, "b": 7.514, "c": 15.441, "alpha": 90.08, "beta": 95.9, "gamma": 90.45}, "sites": [["Ba", "2i", 0.2173, 0.3143, 0.3636], ["Ba", "2i", 0.2204, 0.6755, 0.8633], ["Re", "2i", 0.2368, 0.8029, 0.4907], ["Re", "2i", 0.2388, 0.1921, 0.9868], ["Re", "2i", 0.2818, 0.6307, 0.1466], ["Re", "2i", 0.2998, 0.3608, 0.6485], ["O", "2i", 0.003, 0.918, 0.7544], ["O", "2i", 0.08, 0.856, 0.563], ["O", "2i", 0.085, 0.17, 0.064], ["O", "2i", 0.138, 0.648, 0.421], ["O", "2i", 0.141, 0.329, 0.906], ["O", "2i", 0.158, 0.47, 0.198], ["O", "2i", 0.175, 0.53, 0.692], ["O", "2i", 0.221, 0.623, 0.039], ["O", "2i", 0.233, 0.357, 0.536], ["O", "2i", 0.244, 0.838, 0.179], ["O", "2i", 0.267, 0.158, 0.696], ["O", "2i", 0.298, 0, 0.942], ["O", "2i", 0.302, 0.987, 0.432], ["O", "2i", 0.43, 0.706, 0.548], ["O", "2i", 0.438, 0.287, 0.038], ["O", "2i", 0.476, 0.594, 0.339], ["O", "2i", 0.482, 0.418, 0.841], ["O", "2i", 0.495, 0.15, 0.252], ["H", "2i", 0.0732, 0.011, 0.2133], ["H", "2i", 0.0782, 0.994, 0.7231], ["H", "2i", 0.4169, 0.0432, 0.2304], ["H", "2i", 0.4312, 0.9242, 0.7101]]}}, "values": {"formation_energy_eV_per_atom": -1.959, "energy_above_hull_meV_per_atom": 0, "cohesive_energy_eV_per_atom": 5.34, "band_gap_eV": 4.53, "gap_is_direct": false, "least_direct_gap_eV": 4.58, "density_g_per_cm3": 5.18, "volume_Å3_per_atom": 15.03, "magnetic_order": "none", "formation_energy_with_spin_orbit_eV_per_atom": -1.949, "band_gap_with_spin_orbit_eV": 4.5, "least_direct_gap_with_spin_orbit_eV": 4.55, "dimensions_of_bonding": 3, "is_polar": false, "nearest_neighbours_Å": {"O–H": 0.97, "Re–O": 1.72, "Ba–O": 2.71}, "neighbours": {"Ba1": "10 O (9 at 2.75 to 3.04 and 1 at 3.43 Å)", "Ba2": "10 O at 2.71 to 3.11 Å", "Re1, Re2, Re3 and Re4": "4 O at 1.72 to 1.74 Å [ReO₄ tetrahedron]", "O1 and O18": "2 H at 0.97 to 0.98 Å (102 to 104° apart) and 2 Ba at 2.86 to 3.11 Å (Ba–O–Ba 106 to 130°)", "O2, O3, O4, O5, O8, O9, O12, O13, O14, O15, O16 and O17": "1 Re at 1.72 to 1.73 Å and 1 Ba at 2.71 to 2.93 Å", "O6": "1 Re at 1.74 Å and 2 Ba at 2.83 and 3.04 Å", "O7": "1 Re at 1.74 Å and 2 Ba at 2.83 and 3.43 Å", "O10 and O11": "1 Re at 1.73 Å", "H1, H2, H3 and H4": "1 O at 0.97 to 0.98 Å, facing 1 O at 1.82 to 2.00 Å (O–H···O 156 to 164°)"}, "lowest_mixture_of_other_formulas": [{"formula": "BaRe2O8", "space_group": "P31m", "share_of_atoms": 0.589, "formation_energy_eV_per_atom": -2.205, "structure_is_by_analogy": true}, {"formula": "BaRe2O8·4H2O", "space_group": "P2_1/c", "share_of_atoms": 0.411, "formation_energy_eV_per_atom": -1.603, "structure_is_from": "the Materials Project"}], "energy_above_that_mixture_meV_per_atom": -2}, "measured": ["Measured at 292 K: a = 7.288 Å, b = 7.514 Å, c = 15.441 Å, α = 90.08°, β = 95.90° and γ = 90.45° (Acta Crystallographica C, 1995; COD 2003531). The relaxed volume is 0.1% larger. In the measured cell, the relaxed fractional coordinates put every atom but H within 0.29 Å of its measured place, and every H within 0.40 Å. A measured place of H is often rough, above all where it was found with X-rays, which hardly see H and put it too near the atom that it is bonded to.", "Measured: volume 15.02 Å³/atom (292 K, diffraction)."], "notes_on_the_results": {"notes": ["DFT reaches this structure both by itself and after a learned potential has taken the relaxation's first steps. No distortion of lower symmetry was looked for, except any that an order of spins or orbitals brings, so the crystal may be unstable against one.", "Through its 10 O, each Ba shares a face with 1 Ba, and corners with 1 Ba and 8 Re. Through its 4 O, each Re shares corners with 4 Ba.", "The relaxed crystal is itself among the listed phases, one from the Materials Project, and the Materials Project or the COD lists a sample in its space group.", "No moments survive from a start with parallel spins.", "The band gap is indirect, from the zone-boundary point k = (0.5, 0, 0) to a point near k = (−0.32, 0.46, 0.55). The least direct gap lies at the zone-boundary point k = (0.5, 0, 0). Here k is in the reciprocal axes of the conventional cell."]}, "run_times": {"relaxation_and_ground_state": ["The learned potential PET-MAD, first guess at the structure, which DFT may not use (56 atoms): 45 s on 4 vCPUs (AMD EPYC).", "Our DFT code, r²SCAN single point, 2 runs (56 atoms, 12 k-points, spin-polarised): 59 to 64 s each on 4 vCPUs (AMD EPYC).", "Our DFT code, r²SCAN single point (56 atoms, 50 k-points): 4 s on one H100 GPU.", "Our DFT code, r²SCAN single point (56 atoms, 9 k-points): 8 s on 16 vCPUs (AMD EPYC).", "Our DFT code, r²SCAN relaxation, 2 runs (56 atoms, 9 steps): 39 s (9 k-points) and 2.4 min (12 k-points) on 4 vCPUs (Intel Xeon).", "Our DFT code, r²SCAN relaxation (56 atoms, 12 k-points, 7 steps): 5 s on one H100 GPU.", "Our DFT code, r²SCAN single point with band energies, 3 runs (56 atoms, 12 k-points): from 21 s (bands at 23 k-points) to 29 s (bands at 38 k-points) on 16 vCPUs (AMD EPYC), summing to 75 s.", "Our DFT code, r²SCAN+SOC single point with band energies (56 atoms, 9 k-points, bands at 13 k-points): 40 s on 16 vCPUs (AMD EPYC).", "Together these used 56 vCPU-minutes and 10 s of an H100."]}}